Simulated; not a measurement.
{"formula": "SrLa2Fe2O7", "space_group": "I4/mmm", "property": "refractive index and optical absorption", "method": {"name": "r²SCAN+U by independent particles, moved to HSE06's gap, without excitons, local fields, phonons or spin–orbit coupling", "program": "dft", "known_error": "We have no test on magnets, and in our tests on 54 other crystals with direct gaps over 1.2 eV, it missed the refractive index measured below the gap by 3% on average."}, "notes": ["In a magnet one shift for all transitions is crude, and those within an ion's own shell, which colour many such crystals, are missing. r²SCAN+U misplaces the f levels of La, so the transitions from or to them are unreliable.", "The onsets share the error of HSE06's gap. In our tests on 44 magnetic insulators of 3d metals, HSE06 missed the measured gap, mostly an edge of absorption, by 0.7 eV on average, and was usually too wide.", "The remaining notes are on the crystal's structure and ground state.", "In our tests on oxides, the gap in r²SCAN with a U missed measured ones by 0.5 eV on average, and was about as often too wide as too narrow.", "r²SCAN+U can choose the wrong magnetic order, or give one to a crystal that really has none."], "caution": "Some of these results are doubtful; see the notes after them.", "values": {"refractive_index_at_long_wavelengths": 2.15, "electronic_permittivity": 4.61, "refractive_index_at_589_nm": 2.22, "refractive_index_at_589_nm_by_polarisation": {"across c": 2.21, "along c": 2.23}, "birefringence_at_long_wavelengths": 0.023, "birefringence_at_589_nm": 0.021, "abbe_number": 22, "onset_of_direct_absorption_at_1_per_μm_eV": 3.95, "onset_above_band_gap_eV": 0.22, "onset_of_direct_absorption_at_10_per_μm_eV": 4.13, "direct_absorption_at_589_nm_per_μm": 0, "efficiency_of_an_ideal_solar_cell_0.5_μm_thick_by_direct_absorption_percent": 0.1}, "structure": {"cell": {"a": 3.899, "c": 20.693}, "sites": [["Sr", "2a", 0, 0, 0], ["La", "4e", 0, 0, 0.1814], ["Fe", "4e", 0, 0, 0.4065], ["O", "2b", 0, 0, 0.5], ["O", "4e", 0, 0, 0.2948], ["O", "8g", 0, 0.5, 0.1029]], "relaxed_in": "r²SCAN+U (U = 2.5 eV on Fe)", "starting_structure": "a guess, made by putting other elements into a known structure and scaling its cell"}, "ground_state": {"method": "r²SCAN+U", "program": "dft", "energy_above_hull_meV_per_atom": 5, "magnetic_order": "antiferromagnetic"}, "notes_on_the_results": {"notes": ["Every transition is moved up by 1.02 eV, which makes the least direct gap 3.85 eV, as in HSE06. The band gap in HSE06 is 3.73 eV, and without phonons nothing is absorbed between the two.", "The transition across r²SCAN+U's least direct gap is forbidden or nearly so: its Kane energy 2|p|²/m is under 0.01 eV. The first transition at that point whose mean Kane energy is 1 eV or more lies 1.40 eV higher.", "Some polarisation reaches 1 per μm at 3.94 eV, and at 4.08 eV all of them do, a spread of 0.14 eV. By axis, it is first reached at 3.94 eV across c and 4.08 eV along c.", "Up to 11 eV, the mean ε₂, smoothed by 0.1 eV, has peaks of 2.0 at 4.4 eV, 6.3 at 5.4 eV, 3.9 at 6.9 eV and 5.8 at 9.3 eV.", "The order of its spins splits polarisations that the given structure makes alike, so the spread of the onsets is unsure, and the birefringence may owe something to that order."]}, "run_times": {"this_property": ["HSE06 single point with band energies (24 atoms, 20 k-points, bands at 8 k-points, spin-polarised): 69 s on 16 vCPUs (AMD EPYC).", "r²SCAN+U single point with independent-particle optics (24 atoms, 128 k-points, 32-point k-mesh for the optics, 253 bands, k·p interpolation between the k-points, spin-polarised): 98 s on 16 vCPUs (AMD EPYC).", "r²SCAN+U single point with independent-particle optics (24 atoms, 128 k-points, 1 k-point for the optics, 115 empty bands, spin-polarised): 63 s on 16 vCPUs (AMD EPYC).", "Together these used 61 vCPU-minutes."]}}